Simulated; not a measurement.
{"title": "A matched pair for the selective deposition of HfO₂: HfCp₂Me₂, with SiMe₃(NMe₂) as the inhibitor, on Ru(0001) and on HfO₂", "precursor": "HfCp₂Me₂ [bis(cyclopentadienyl)dimethylhafnium]", "inhibitor": "SiMe₃(NMe₂) [(dimethylamino)trimethylsilane]", "co-reactant": "H₂O [water]", "series": ["Selective deposition: each precursor, after SiMe₃(NMe₂) [(dimethylamino)trimethylsilane], on two surfaces. The first is bare Ru(0001), and the second is amorphous HfO₂ with 6.7 OH per nm²", "Selective deposition: HfCp₂Me₂ [bis(cyclopentadienyl)dimethylhafnium], after each inhibitor, on two surfaces. The first is bare Ru(0001), and the second is amorphous HfO₂ with 6.7 OH per nm²"], "method": "Plane-wave PAW DFT, on periodic slabs. Learned potentials quenched any glass and proposed the poses and paths, and r²SCAN+rVV10 refined the lowest, so it gives the structures, bond lengths and charges. The other functionals' energies are single points on those structures, with hybrids only where the slab has a gap. A lower pose or path may exist, and only a few sorts of first reaction were searched. On a layer those were up to three sorts at what is left of the surface, and one attack on the inhibitor.", "known_errors": "Such calculations failed our test of whether they predict a measured selectivity. A kinetic rule, which we fixed beforehand, turned their energies into a call of growth on one surface, on the other, or with no selectivity. It was right for 22 of 50 published cases (44%), where always saying “no selectivity” is right for 25. Of the 25 selective cases it got 6 and had 3 backwards, and it called 9 of the other 25 selective. Where all the functionals agreed it was right for 19 of 38. On 24 further cases it got 11, as does that same guess. This tests the slabs, the energies and that rule together, and says nothing of any one energy's accuracy. The simpler comparisons of rates that are given here weren't tested themselves, and neither they nor the methods' agreement should be read as a forecast of whether or where a film grows. Each surface is one small, ideal patch, which is taken to stay as it is. A rate is that of the most reactive site that was found, however scarce, so a face with few such sites can seem as reactive as one with many. Steps, grain boundaries, dirt, later reactions, the precursor's decomposition in the gas and the growth of nuclei are left out, so a ratio of first steps' rates isn't a film's selectivity. This method's transition states missed our check against measurements: r²SCAN+rVV10 put 18 of 19, mostly of small molecules on silicon and metals, lower against the gas than experiments do, and was off by 0.38 eV on average (76% of their mean size, or 3.7 decades in a rate at 250 °C), and rev-vdW-DF2 by 0.30 eV (59%). A second check judged r²SCAN+rVV10's mean errors by pass marks that we fixed beforehand. Its measurements are mostly of small molecules, and its desorptions mostly of weakly bound ones, near 200 K. The 55 free-energy barriers to desorption from metals were 22% off, mostly too high, which passes, but is no better than guessing one value for all (rev-vdW-DF2 was 30% off, mostly too low, and misses). Without Au and Ag r²SCAN+rVV10's error is 32%, which would miss. The 31 on bare oxides and graphite were 18% off, which passes (rev-vdW-DF2 was 29% off, and misses). The 20 prefactors of desorption were 1.5 decades off, mostly too high, which only just passes, but is no better than guessing one value for all. The 16 free-energy barriers to a first reaction on metals were 26% off, mostly too low, which misses (rev-vdW-DF2 was 26% off, mostly too low, and misses). The 14 free-energy barriers to a layer's decomposition on metals were 51% off, mostly too high, which misses, and is no better than guessing one value for all (rev-vdW-DF2 was 50% off, and misses). The worst was four times too high, in a perfect layer that left its fragments no free site, and 3 more layers gave no value. The 10 chances that a precursor reacts at a collision were 4.2 decades off, too high in 8, which misses, and is no better than guessing one value for all (rev-vdW-DF2 was 4.0 decades off, too high in 8, and misses). About half of those references are our estimates from the dose that saturates a face, whereas the calculation is for its best site. The 12 chances that H₂ or CH₄ reacts at a collision with a metal were 1.6 decades off, too high in 12, which passes (rev-vdW-DF2 was 1.0 decades off, too high in 10, and passes). The 43 full layers' densities were 27% off, which misses. On metals the outcome was right for 42 of 43 molecules that react on heating, and 18 of 27 that leave whole, which misses. Another 5 of its slowest cases hadn't ended. No rate was checked for a precursor of Mo, Ru or Hf, on a native oxide, or for any precursor on a layer.", "definitions": "Energies are electronic ones, in eV, with no zero-point term. A binding energy, a top and a reaction energy count from the surface and the molecule apart, and are negative where they lie lower. A reaction's top is its highest saddle, or what stands in for one, and its products may lie higher still. Its barrier is that top above the whole molecule's bound state, as it's given. No barrier was searched between that state and the gas or a path's start, so the desorption barrier is taken as the binding's size. A reaction's values are those of the site where its path was followed, and its product may lie lower at another. A table of the fastest reaction's rates takes each method's own fastest at each temperature. But on a layer each reaction's way in from the gas was followed too, and gives the top where it's the harder step. A layer's loss counts from the intact layer, with any co-reactant apart. It's that of one of the better-held molecules, so a weaker one may go sooner, and the last ones later. A method that has no value for it is given r²SCAN+rVV10's in the fates. Those and the uptakes are a freshly dosed layer's, before any co-reactant. A star marks what is bound to the surface, and ·H a molecule or ligand that has taken up a hydrogen.", "rates": {"about": "Rates are by transition-state theory, from each named method's energies on r²SCAN+rVV10's structures, with a value for each temperature. The spread is the range of the methods' logarithms. rev-vdW-DF2 and optB88-vdW are close kin, so their agreement shows little. Gases are ideal, with their translation, rigid rotation, symmetry number and spin. Calculated vibrations are r²SCAN+rVV10's harmonic ones, of the whole molecule and of the surface's light atoms that it engages. A small imaginary one counts as real, and any under 50 cm⁻¹ is raised to that. Estimated vibrations come from a rule of ours, which turns a gas's rigid motions into soft vibrations and is fitted to calculated ones, so their prefactors are only typical ones. On 919 calculated states, most of them outside that fit, it misses the free energy's thermal part by 12% on average (about 13-fold in a rate at 280 °C), and by far more with bulky ligands, so it's shifted to match a like calculated state where there is one. For a bulky precursor that is bonded or reacting on an insulator's layer, that shift instead comes from fits of ours to how tightly its structure is held, made on about 4,000 calculated states. With each face left out in turn, they miss those states' thermal part by 5% on average (about threefold in a rate at 250 °C). They're less sure in the most crowded states, and at a top that is no saddle. On a conductor's layer the same fits are used, and are less sure, since they were made on insulators. They're corrected there by half of their mean miss on the clean face, for that precursor or else for others. Every site is taken to cover 0.2 nm², to match the calculated one, to ignore its neighbours and to trap each molecule that strikes it while it's empty. Desorption follows from that by detailed balance. “At once” marks a constant over kT/h, about 10¹³ s⁻¹, where this theory fails and no spread is given. A reaction's rate is how fast an unreacted site is converted for good, if that were its only reaction. A product can fall back until its by-product leaves, or until a further step uses it up, which is assumed to take a second. Only the time that a site spends unreacted is counted, so a rate can exceed that step's. A layer's group that leaves as a molecule counts as lost only once it's in the gas. An H atom that splits off an arriving molecule on a metal is assumed not to return. The rate includes the wait for a molecule, so it can't exceed the collisions, and methods that all reach that limit may still differ on the barrier. Tunnelling, other conformers and a weakly bound molecule's free gliding are left out, so the spread isn't the whole error. These are single steps on an ideal face, and not rates of growth.", "celsius": [150, 250, 350], "pressures_Pa": {"precursor": 10, "inhibitor": 100, "co-reactant": 100}}, "surfaces": {"Ru(0001)": {"is": "bare Ru(0001)", "work_function_eV": {"r²SCAN+rVV10": 5.15}}, "HfO₂": {"is": "amorphous HfO₂ with 6.7 OH per nm²", "note": "This is one patch of 1.2 nm² of one glass, whose sites differ from each other and from other patches'.", "slab's_band_edges_from_the_vacuum_eV": {"r²SCAN+rVV10": {"highest_filled": -5.69, "lowest_empty": -1.4}, "HSE06-D3(BJ)": {"highest_filled": -6.39, "lowest_empty": -1.07}}}}, "inhibitor_on_the_clean_surfaces": {"Ru(0001)": {"whole_molecule": {"shortest_distances_Å": {"its N to the face's Ru": 2.35}, "its_most_stretched_bond": "Si–N, by 5%", "bader_charge_of_the_bound_molecule_e": 0.03, "binding_energy_eV": {"r²SCAN+rVV10": -1.45, "rev-vdW-DF2": -1.1, "optB88-vdW": -1.15, "spread": "0.35 eV (24%)"}, "vibrations": "calculated", "desorption": {"log10_prefactor_per_second_at_250_C": 18.7, "log10_rate_constant_per_second": {"r²SCAN+rVV10": [1.7, 5.0, 7.2], "rev-vdW-DF2": [5.9, 8.4, 10.0], "optB88-vdW": [7.9, 9.6]}}}, "fastest_reaction_by_r²SCAN+rVV10_at_250_C": {"equation": "SiMe₃(NMe₂) → C₅H₁₄NSi* + H*, by C–H scission", "doubts": ["Some of these results are doubtful; see the notes after them."], "sort": "scission of one of its C–H bonds", "lengths_at_its_top_Å": {"C–H, parting": 1.45}, "bader_charge_of_the_gas's_atoms_at_its_end_e": -0.6, "barrier_eV": {"r²SCAN+rVV10": 0.3, "rev-vdW-DF2": 0.34, "optB88-vdW": 0.47, "spread": "0.17 eV (57%)"}, "top_eV": {"r²SCAN+rVV10": -1.16, "rev-vdW-DF2": -0.77, "optB88-vdW": -0.69, "spread": "0.47 eV (41%)"}, "reaction_energy_eV": {"r²SCAN+rVV10": -2.25, "rev-vdW-DF2": -1.81, "optB88-vdW": -1.68, "spread": "0.57 eV (25%)"}, "vibrations": "calculated", "log10_prefactor_per_second_at_250_C": 12.0, "notes_on_the_results": {"doubts": ["Its reaction energy is that of a lower form of the product, to which no way was calculated."]}}, "log10_rate_of_the_fastest_reaction_per_site_per_second": {"r²SCAN+rVV10": [5.4], "rev-vdW-DF2": [5.4, 5.1], "optB88-vdW": [5.4, 5.2, 4.7]}, "other_reactions": [{"equation": "SiMe₃(NMe₂) → SiMe₃* + NMe₂*", "doubts": ["Some of these results are doubtful; see the notes after them."], "r²SCAN+rVV10": {"reaction_energy_eV": -2.14}, "notes_on_the_results": {"doubts": ["No path was found.", "On its path the molecule comes near its periodic image, so the values include that contact.", "Its reaction energy is that of a lower form of the product, to which no way was calculated."]}}]}, "HfO₂": {"cell": "1.19 nm², 105 atoms before the gas, 1×1 k-points and 540 eV", "whole_molecule": {"shortest_distances_Å": {"its N to the face's Hf": 2.73}, "its_most_stretched_bond": "Si–N, by 4%", "bader_charge_of_the_bound_molecule_e": 0.02, "binding_energy_eV": {"r²SCAN+rVV10": -1.17, "rev-vdW-DF2": -0.89, "optB88-vdW": -1.18, "HSE06-D3(BJ)": -1.27}, "vibrations": "calculated", "desorption": {"log10_prefactor_per_second_at_250_C": 19.3, "log10_rate_constant_per_second": {"r²SCAN+rVV10": [6.9, 9.3, 10.9], "rev-vdW-DF2": [10.4, 12.1, "at once"], "optB88-vdW": [6.9, 9.3, 10.9], "HSE06-D3(BJ)": [5.8, 8.4, 10.1], "ωB97M-V": [8.0, 9.8]}}}, "fastest_reaction_by_r²SCAN+rVV10_at_250_C": {"equation": "O–H* + SiMe₃(NMe₂) → O–SiMe₃* + HNMe₂", "sort": "exchange of its NMe₂ with the face's O–H", "lengths_at_its_top_Å": {"O–H, parting": 1.67, "H–N, forming": 1.04, "Si–O, forming": 1.85}, "barrier_eV": {"r²SCAN+rVV10": 0.76, "rev-vdW-DF2": 0.59, "optB88-vdW": 0.73, "HSE06-D3(BJ)": 0.84, "ωB97M-V": 0.98, "spread": "0.39 eV (51%)"}, "top_eV": {"r²SCAN+rVV10": -0.41, "rev-vdW-DF2": -0.29, "optB88-vdW": -0.45, "HSE06-D3(BJ)": -0.43, "ωB97M-V": -0.33, "spread": "0.16 eV (39%)"}, "reaction_energy_with_the_by_product_in_the_gas_eV": {"r²SCAN+rVV10": -0.96, "rev-vdW-DF2": -0.85, "optB88-vdW": -0.94, "HSE06-D3(BJ)": -1.02, "ωB97M-V": -0.95, "spread": "0.17 eV (18%)"}, "desorption_barrier_of_the_by_product_eV": {"r²SCAN+rVV10": 0.95, "rev-vdW-DF2": 0.84, "optB88-vdW": 1.01, "HSE06-D3(BJ)": 0.97, "ωB97M-V": 0.93, "spread": "0.17 eV (18%)"}, "vibrations": "calculated", "log10_prefactor_per_second_at_250_C": 11.8}, "log10_rate_of_the_fastest_reaction_per_site_per_second": {"r²SCAN+rVV10": [1.0, 0.4, -0.1], "rev-vdW-DF2": [-0.4, -0.8, -1.0], "optB88-vdW": [1.5, 0.7, 0.2], "HSE06-D3(BJ)": [1.0, 0.5, 0.0], "ωB97M-V": [-0.3, -0.4, -0.8], "spread": [1.9, 1.5, 1.2]}, "other_reactions": [{"equation": "SiMe₃(NMe₂) → SiMe₃* + NMe₂*, with further changes of bonds", "doubts": ["Some of these results are doubtful; see the notes after them."], "r²SCAN+rVV10": {"reaction_energy_eV": -1.41}, "notes_on_the_results": {"doubts": ["Bonds other than its own changed too, and the energies include that.", "Its reaction energy is that of a lower form of the product, to which no way was calculated."]}}]}}, "inhibitor_layers": {"Ru(0001)": {"form": "a layer of SiC₅H₁₄N from SiMe₃(NMe₂), held by C–Ru and N–Ru bonds (SiMe₃(NMe₂) → SiC₅H₁₄N* + ½ H₂)", "molecules_in_the_cell": 3, "molecules_per_nm2": 1.9, "height_Å": 5.4, "bonds_to_the_face": {"C–Ru": {"for_each_molecule": 3.0, "mean_Å": 2.33}, "N–Ru": {"for_each_molecule": 1.0, "mean_Å": 2.34}}, "share_of_the_face_hidden_from_above": 0.8, "widest_opening_from_above_Å": 1.8, "widest_opening_with_one_missing_Å": 7.6, "energy_of_adding_the_first_eV": {"r²SCAN+rVV10": -1.65, "rev-vdW-DF2": -1.35, "optB88-vdW": -1.29, "spread": "0.36 eV (22%)"}, "loss_by_heat": {"equation": "C₅H₁₄NSi* → CH₂* + C₄H₁₂NSi*", "doubts": ["Only the scission of one of each molecule's Si–C bonds was searched. Its other bonds may part far sooner.", "Some of these results are doubtful; see the notes after them."], "top_eV": {"r²SCAN+rVV10": 0.25, "rev-vdW-DF2": 0.23, "optB88-vdW": 0.3, "spread": "0.07 eV (28%)"}, "reaction_energy_eV": {"r²SCAN+rVV10": -0.73, "rev-vdW-DF2": -0.68, "optB88-vdW": -0.59, "spread": "0.14 eV (19%)"}, "vibrations": "calculated and estimated", "log10_rate_of_crossing_its_top_per_molecule_per_second": {"r²SCAN+rVV10": [10.1, 10.6, 11.0], "rev-vdW-DF2": [10.3, 10.8, 11.1], "optB88-vdW": [9.4, 10.1, 10.5], "spread": [0.9, 0.7, 0.6]}, "notes_on_the_results": {"doubts": ["By r²SCAN+rVV10 at 250 °C its product mostly falls back, so its rate of crossing is an upper limit on its decomposing by this path.", "Another proposed path, which might be lower, came to nothing in DFT.", "In C₅H₁₄NSi* → CH₂* + C₄H₁₂NSi* nothing was followed to the gas. Its products were reached by no joined path, and may still lie far above their lowest places. So the molecule may decompose nearly as fast as it crosses that top.", "Its reaction energy is that of a lower form of the product, to which no way was calculated."]}}, "loss_by_H₂O": {"equation": "C₅H₁₄NSi* + H₂O → SiMe₃(NMe₂) + OH*", "doubts": ["Some of these results are doubtful; see the notes after them."], "top_eV": {"r²SCAN+rVV10": 0.43, "rev-vdW-DF2": 0.57, "optB88-vdW": 0.48, "spread": "0.14 eV (33%)"}, "reaction_energy_with_the_by_product_in_the_gas_eV": {"r²SCAN+rVV10": 0.86, "rev-vdW-DF2": 0.68, "optB88-vdW": 0.64, "spread": "0.22 eV (26%)"}, "the_same_with_the_product_settled_to_a_lower_form_which_the_rates_do_not_use_eV": {"r²SCAN+rVV10": 0.73, "rev-vdW-DF2": 0.61, "optB88-vdW": 0.6, "spread": "0.13 eV (18%)"}, "vibrations": "calculated", "log10_rate_per_molecule_per_second": {"r²SCAN+rVV10": [-1.7, -0.8, -0.2], "rev-vdW-DF2": [-3.2, -1.3], "optB88-vdW": [-2.2, -1.3, -0.6]}, "notes_on_the_results": {"doubts": ["The layer is crowded, in that its weakest molecule gains 0.4 eV less than a lone one in r²SCAN+rVV10. Any one molecule's loss can relieve that, so a fast loss may only thin the layer."]}}}, "HfO₂": {"height_Å": 3.5, "bonds_to_the_face": {"Si–O": {"for_each_molecule": 1.0, "mean_Å": 1.66}}, "share_of_the_face_hidden_from_above": 0.76, "widest_opening_from_above_Å": 3.5, "widest_opening_with_one_missing_Å": 5.1, "face's_protons_left_in_the_cell": {"O–H": 5}, "energy_of_adding_the_first_eV": {"r²SCAN+rVV10": -1.02, "rev-vdW-DF2": -0.89, "optB88-vdW": -1.01, "HSE06-D3(BJ)": -1.08, "ωB97M-V": -1.03, "spread": "0.19 eV (19%)"}, "loss_by_heat": {"equation": "C₃H₉OSi* + H* → C₃H₁₀OSi", "top_eV": {"r²SCAN+rVV10": 0.8, "rev-vdW-DF2": 0.73, "optB88-vdW": 0.74, "HSE06-D3(BJ)": 0.8, "ωB97M-V": 0.88, "spread": "0.15 eV (19%)"}, "note": "In r²SCAN+rVV10 its top is crossed far faster than this, and the rate is set by the escape of what leaves.", "reaction_energy_with_the_by_product_adsorbed_eV": {"r²SCAN+rVV10": 0.79, "rev-vdW-DF2": 0.72, "optB88-vdW": 0.72, "HSE06-D3(BJ)": 0.78, "ωB97M-V": 0.82, "spread": "0.10 eV (13%)"}, "reaction_energy_with_the_by_product_in_the_gas_eV": {"r²SCAN+rVV10": 2.28, "rev-vdW-DF2": 2.02, "optB88-vdW": 2.25, "HSE06-D3(BJ)": 2.31, "ωB97M-V": 2.36, "spread": "0.34 eV (15%)"}, "vibrations": "calculated", "log10_rate_per_molecule_per_second": {"r²SCAN+rVV10": [-7.8, -2.8, 0.5], "rev-vdW-DF2": [-4.7, -0.3, 2.6], "optB88-vdW": [-7.4, 0.8], "HSE06-D3(BJ)": [-8.2, -3.1, 0.3], "ωB97M-V": [-8.7, -3.6, -0.1]}}, "loss_by_H₂O": {"equation": "C₃H₉OSi* + H₂O → C₃H₁₀OSi + OH*", "top_eV": {"r²SCAN+rVV10": 0.07, "rev-vdW-DF2": 0.14, "optB88-vdW": 0.12, "HSE06-D3(BJ)": 0.21, "ωB97M-V": 0.15, "spread": "0.14 eV"}, "reaction_energy_with_the_by_product_in_the_gas_eV": {"r²SCAN+rVV10": 0.47, "rev-vdW-DF2": 0.45, "optB88-vdW": 0.6, "HSE06-D3(BJ)": 0.62, "ωB97M-V": 0.55, "spread": "0.17 eV (36%)"}, "vibrations": "calculated", "log10_rate_per_molecule_per_second": {"r²SCAN+rVV10": [0.6, 1.0, 1.1], "rev-vdW-DF2": [0.1, 0.3, 0.5], "optB88-vdW": [0.1, 0.5, 0.7], "HSE06-D3(BJ)": [-0.7, -0.3, 0.0], "ωB97M-V": [-0.4, 0.3, 0.5], "spread": [1.3, 1.3, 1.1]}}}}, "precursor_on_a_full_layer": {"Ru(0001)": {"note": "These take the layer as given, though r²SCAN+rVV10 doesn't show it to stay at 150 or 250 or 350 °C.", "cell": "1.57 nm², with 163 atoms in the slab and its layer, 2×2 k-points and a cutoff of 510 eV", "not_searched": ["The clean face's reaction HfCp₂Me₂ → Hf(C₅H₅)₂Me* + Me* wasn't searched here.", "The products of scission of its Hf–C₅H₅ bond didn't keep their bonds as DFT relaxed them."], "whole_molecule": {"shortest_distances_Å": {"its H to an inhibitor's H": 2.2}, "height_of_its_Hf_above_the_undisturbed_layer's_highest_heavy_atom_Å": 2.7, "bader_charge_of_the_bound_molecule_e": 0.0, "binding_energy_eV": {"r²SCAN+rVV10": -0.63, "rev-vdW-DF2": -0.53, "optB88-vdW": -0.76, "spread": "0.23 eV (37%)"}, "vibrations": "estimated", "desorption": {"log10_prefactor_per_second_at_250_C": 17.8, "log10_rate_constant_per_second": {"r²SCAN+rVV10": [11.7, 12.9, "at once"], "rev-vdW-DF2": [12.8, "at once", "at once"], "optB88-vdW": [10.1, 11.6, 12.5], "spread": [2.7, null, null]}}}, "fastest_reaction_by_r²SCAN+rVV10_at_250_C": {"equation": "HfCp₂Me₂ → C₁₂H₁₅Hf* + H*, by C–H scission", "doubts": ["Some of these results are doubtful; see the notes after them."], "sort": "scission of one of its C–H bonds", "lengths_at_its_top_Å": {"C–H, parting": 1.5}, "barrier_eV": {"r²SCAN+rVV10": 0.54, "rev-vdW-DF2": 0.72, "optB88-vdW": 0.74, "spread": "0.20 eV (37%)"}, "top_eV": {"r²SCAN+rVV10": -0.09, "rev-vdW-DF2": 0.19, "optB88-vdW": -0.01, "spread": "0.28 eV"}, "reaction_energy_eV": {"r²SCAN+rVV10": -1.06, "rev-vdW-DF2": -0.66, "optB88-vdW": -0.81, "spread": "0.40 eV (38%)"}, "vibrations": "estimated", "log10_prefactor_per_second_at_250_C": 11.6, "notes_on_the_results": {"doubts": ["By r²SCAN+rVV10 at 250 °C its H could return within a second, so its rate holds only if that H is carried off.", "The search moved inhibitors by up to 3.6 Å across the face, and the energies include that. No barrier to those moves was calculated, so the layer may block more than this shows."]}}, "log10_rate_of_the_fastest_reaction_per_site_per_second": {"r²SCAN+rVV10": [-0.2, -0.6, -0.8], "rev-vdW-DF2": [-3.5, -3.3, -3.1], "optB88-vdW": [-1.0, -1.3, -1.4], "spread": [3.3, 2.7, 2.3]}}, "HfO₂": {"note": "These take the layer as given, though r²SCAN+rVV10 doesn't show it to stay at 350 °C.", "cell": "1.19 nm², with 141 atoms in the slab and its layer, 1×1 k-points and a cutoff of 540 eV", "not_searched": ["The clean face's reaction HfCp₂Me₂ → Hf(C₅H₅)₂Me* + Me* wasn't searched here."], "whole_molecule": {"shortest_distances_Å": {"its H to an inhibitor's H": 2.2}, "height_of_its_Hf_above_the_undisturbed_layer's_highest_heavy_atom_Å": 0.9, "bader_charge_of_the_bound_molecule_e": 0.0, "binding_energy_eV": {"r²SCAN+rVV10": -0.76, "rev-vdW-DF2": -0.65, "optB88-vdW": -1.01, "HSE06-D3(BJ)": -0.87, "ωB97M-V": -0.89, "spread": "0.36 eV (47%)"}, "vibrations": "estimated", "desorption": {"log10_prefactor_per_second_at_250_C": 17.8, "log10_rate_constant_per_second": {"r²SCAN+rVV10": [10.1, 11.6, 12.5], "rev-vdW-DF2": [11.3, 12.6, "at once"], "optB88-vdW": [7.0, 9.1, 10.5], "HSE06-D3(BJ)": [8.8, 10.5, 11.7], "ωB97M-V": [8.5, 10.3, 11.5], "spread": [4.3, 3.5, null]}}}, "fastest_reaction_by_r²SCAN+rVV10_at_250_C": {"equation": "O–H* + HfCp₂Me₂ → O–Hf(C₅H₅)₂Me* + CH₄", "doubts": ["Some of these results are doubtful; see the notes after them."], "sort": "exchange of its Me with the face's O–H", "lengths_at_its_top_Å": {"O–H, parting": 1.18, "Hf–C, parting": 2.56, "H–C, forming": 1.43, "Hf–O, forming": 2.2}, "barrier_eV": {"r²SCAN+rVV10": 2.17, "rev-vdW-DF2": 2.21, "optB88-vdW": 2.13, "HSE06-D3(BJ)": 2.22, "ωB97M-V": 2.28, "spread": "0.15 eV (7%)"}, "top_eV": {"r²SCAN+rVV10": 1.41, "rev-vdW-DF2": 1.55, "optB88-vdW": 1.12, "HSE06-D3(BJ)": 1.35, "ωB97M-V": 1.38, "spread": "0.43 eV (30%)"}, "reaction_energy_with_the_by_product_in_the_gas_eV": {"r²SCAN+rVV10": -0.59, "rev-vdW-DF2": -0.57, "optB88-vdW": -1.01, "HSE06-D3(BJ)": -0.7, "ωB97M-V": -0.7, "spread": "0.44 eV (75%)"}, "desorption_barrier_of_the_by_product_eV": {"r²SCAN+rVV10": 0.16, "rev-vdW-DF2": 0.14, "optB88-vdW": 0.2, "HSE06-D3(BJ)": 0.16, "ωB97M-V": 0.17, "spread": "0.06 eV (38%)"}, "vibrations": "estimated", "log10_prefactor_per_second_at_250_C": 10.9, "notes_on_the_results": {"doubts": ["Other bonds changed too, or an inhibitor was pushed up, and the energies include that."]}}, "log10_rate_of_the_fastest_reaction_per_site_per_second": {"r²SCAN+rVV10": [-20.1, -16.9, -14.6], "rev-vdW-DF2": [-21.8, -18.2, -15.7], "optB88-vdW": [-16.3, -13.3, -11.2], "HSE06-D3(BJ)": [-19.5, -16.4, -14.2], "ωB97M-V": [-19.8, -16.6, -14.3], "spread": [5.5, 4.9, 4.5]}}}, "precursor_on_a_layer_with_one_molecule_missing": {"Ru(0001)": {"note": "These take the layer as given, though r²SCAN+rVV10 doesn't show it to stay at 150 or 250 or 350 °C.", "cell": "1.57 nm², with 142 atoms in the slab and its layer, 2×2 k-points and a cutoff of 510 eV", "doubts": ["Some of these results are doubtful; see the notes after them."], "not_searched": ["The clean face's reaction HfCp₂Me₂ → Hf(C₅H₅)₂Me* + Me* wasn't searched here.", "The products of scission of its Hf–C₅H₅ bond didn't keep their bonds as DFT relaxed them."], "whole_molecule": {"shortest_distances_Å": {"its C to the face's Ru": 2.14, "its Hf to the face's Ru": 2.64}, "height_of_its_Hf_above_the_undisturbed_layer's_highest_heavy_atom_Å": -2.2, "bader_charge_of_the_bound_molecule_e": -0.33, "binding_energy_eV": {"r²SCAN+rVV10": -1.62, "rev-vdW-DF2": -1.14, "optB88-vdW": -1.02, "spread": "0.60 eV (37%)"}, "vibrations": "estimated", "desorption": {"log10_prefactor_per_second_at_250_C": 20.3, "log10_rate_constant_per_second": {"r²SCAN+rVV10": [1.0, 4.7, 7.2], "rev-vdW-DF2": [6.8, 9.4, 11.1], "optB88-vdW": [8.2, 10.5, 12.1], "spread": [7.2, 5.8, 4.9]}}}, "fastest_reaction_by_r²SCAN+rVV10_at_250_C": {"equation": "HfCp₂Me₂ → C₁₂H₁₅Hf* + H*, by C–H scission", "doubts": ["Its product was made from a whole precursor that had reached the metal, by moving one H atom, and no path to that form was searched.", "Some of these results are doubtful; see the notes after them."], "sort": "scission of one of its C–H bonds", "lengths_at_its_top_Å": {"C–H, parting": 1.41}, "barrier_eV": {"rev-vdW-DF2": 0.14, "optB88-vdW": -0.05}, "top_eV": {"rev-vdW-DF2": -1.0, "optB88-vdW": -1.07}, "reaction_energy_eV": {"r²SCAN+rVV10": -2.6, "rev-vdW-DF2": -2.03, "optB88-vdW": -1.83, "spread": "0.77 eV (30%)"}, "vibrations": "estimated", "log10_prefactor_per_second_at_250_C": 15.1, "notes_on_the_results": {"doubts": ["Its saddle wasn't followed down to the reactants and the products.", "The search moved inhibitors by up to 1.7 Å across the face, and the energies include that. No barrier to those moves was calculated, so the layer may block more than this shows."]}}, "other_reactions": [{"equation": "HfCp₂Me₂ → its products* (Hf–C parted)", "doubts": ["Some of these results are doubtful; see the notes after them."], "r²SCAN+rVV10": {"reaction_energy_eV": -1.14}, "notes_on_the_results": {"doubts": ["No barrier was found.", "At 250 °C its product mostly falls back.", "That nothing hinders its way from the gas is the learned potential's finding alone.", "The search moved inhibitors by up to 1.9 Å across the face, and the energies include that. No barrier to those moves was calculated, so the layer may block more than this shows."]}}], "notes_on_the_results": {"doubts": ["The search moved inhibitors by up to 2.5 Å across the face, and the energies include that. No barrier to those moves was calculated, so the layer may block more than this shows."]}}, "HfO₂": {"note": "These take the layer as given, though r²SCAN+rVV10 doesn't show it to stay at 350 °C.", "cell": "1.19 nm², with 129 atoms in the slab and its layer, 1×1 k-points and a cutoff of 540 eV", "not_searched": ["The clean face's reaction HfCp₂Me₂ → Hf(C₅H₅)₂Me* + Me* wasn't searched here."], "whole_molecule": {"shortest_distances_Å": {"its H to the face's O": 2.33}, "height_of_its_Hf_above_the_undisturbed_layer's_highest_heavy_atom_Å": -0.9, "bader_charge_of_the_bound_molecule_e": 0.0, "binding_energy_eV": {"r²SCAN+rVV10": -1.05, "rev-vdW-DF2": -0.87, "optB88-vdW": -1.28, "HSE06-D3(BJ)": -1.28, "ωB97M-V": -1.25, "spread": "0.41 eV (39%)"}, "vibrations": "estimated", "desorption": {"log10_prefactor_per_second_at_250_C": 17.8, "log10_rate_constant_per_second": {"r²SCAN+rVV10": [6.6, 8.8, 10.2], "rev-vdW-DF2": [8.8, 10.5, 11.7], "optB88-vdW": [3.9, 6.6, 8.3], "HSE06-D3(BJ)": [3.9, 6.6, 8.3], "ωB97M-V": [4.3, 6.9, 8.6], "spread": [4.9, 3.9, 3.4]}}}, "fastest_reaction_by_r²SCAN+rVV10_at_250_C": {"equation": "O–H* + HfCp₂Me₂ → O–Hf(C₅H₅)₂Me* + CH₄", "sort": "exchange of its Me with the face's O–H", "lengths_at_its_top_Å": {"O–H, parting": 1.38, "Hf–C, parting": 2.38, "H–C, forming": 1.28, "Hf–O, forming": 3.67}, "barrier_eV": {"r²SCAN+rVV10": 1.23, "rev-vdW-DF2": 1.16, "optB88-vdW": 1.25, "HSE06-D3(BJ)": 1.27, "ωB97M-V": 1.46, "spread": "0.30 eV (24%)"}, "top_eV": {"r²SCAN+rVV10": 0.18, "rev-vdW-DF2": 0.29, "optB88-vdW": -0.03, "HSE06-D3(BJ)": -0.01, "ωB97M-V": 0.21, "spread": "0.32 eV (178%)"}, "reaction_energy_with_the_by_product_in_the_gas_eV": {"r²SCAN+rVV10": -2.0, "rev-vdW-DF2": -1.74, "optB88-vdW": -2.14, "HSE06-D3(BJ)": -2.17, "ωB97M-V": -2.18, "spread": "0.44 eV (22%)"}, "desorption_barrier_of_the_by_product_eV": "The products lie under 0.1 eV higher apart than where the path ended, which may be a strained state.", "vibrations": "calculated and estimated", "log10_prefactor_per_second_at_250_C": 11.2}, "log10_rate_of_the_fastest_reaction_per_site_per_second": {"r²SCAN+rVV10": [-4.9, -4.5, -4.2], "rev-vdW-DF2": [-6.2, -5.5, -5.0], "optB88-vdW": [-2.8, -2.4, -2.5], "HSE06-D3(BJ)": [-3.0, -2.6, -2.6], "ωB97M-V": [-5.5, -4.8, -4.4], "spread": [3.4, 3.1, 2.5]}, "other_reactions": [{"equation": "O–[C₃H₉Si]* + HfCp₂Me₂ → O–Hf(C₅H₅)₂Me* + [C₃H₉Si]Me, where the inhibitor's group is in square brackets", "doubts": ["Its way in between the inhibitors wasn't followed all the way from the gas, and may have a higher point.", "Some of these results are doubtful; see the notes after them."], "r²SCAN+rVV10": {"reaction_energy_with_the_by_product_in_the_gas_eV": -0.96}, "notes_on_the_results": {"doubts": ["Its saddle wasn't followed down to the reactants and the products."]}}]}}, "comparison": {"about": "These are calculated steps on ideal slabs, and no forecast of whether or where a film grows, even where the methods agree. A rule that we built on such steps called 22 of 50 published cases of selective deposition rightly (44%), where always saying “no selectivity” gets 25. What follows comes from the same states as the rates above. The precursor's uptake is how often an empty site gains it for at least a second. Where the bound molecule stays that long, every collision is assumed to count, less any that a calculated saddle before that state turns back. Otherwise it's the collisions times the chance of its likeliest reaction that leaves its central atom there. It has a range where a product can fall back or carry that atom off, or where the whole molecule, if it ignored its neighbours, would fill most sites but leaves within a second, as the further step that uses that state up takes a second or no time. Where r²SCAN+rVV10 has a by-product leave within that second, its calculated exit is the further step, and gives no range. By our own criterion the inhibitor stays where a lone molecule takes the layer's form within 100 s at 100 Pa, and then can't return to the gas within a second. A form that loses an H to a metal, or an acidic one to a bare metallic nitride's N or a metal's adsorbed O (whose hop to the metal is assumed), stays instead unless it's over 0.2 eV uphill in free energy, with that H adsorbed or gone as H₂ at 0.1 Pa, and always where we lack the H's energy. The layer is then taken to be complete, unless heat removes one of its molecules, or takes one over the top of a scission on a metal (other than a β hydrogen's), within a second, which may only thin it, and the precursor then has no rate. Nor has it where a form that wouldn't last crosses such a top, or loses one of two fragments other than H, sooner than it returns to the gas. Otherwise, where no form stays the surface is taken to be clean, though a few molecules may still break there, and where only another form does, whose layer wasn't calculated, the precursor has no rate. A layer is full by our own cut-off on what a further molecule gains, and a missing molecule's site is as it was before the inhibitor came. Further bonds, cross-links and reactions of a molecule's leftover ligands are left out, and only a few sorts of loss were searched. A form that has given off a by-product is assumed not to return, though on a hydroxylated oxide it might, by taking a neighbouring OH's proton.", "the_inhibitor's_fate": {"Ru(0001)": {"note": "These leave out a possible way of decomposing, which wasn't searched.", "r²SCAN+rVV10": ["thins or decomposes", "thins or decomposes", "thins or decomposes"], "rev-vdW-DF2": ["thins or decomposes", "thins or decomposes", "thins or decomposes"], "optB88-vdW": ["thins or decomposes", "thins or decomposes", "thins or decomposes"]}, "HfO₂": {"r²SCAN+rVV10": ["stays", "stays", "thins or decomposes"], "rev-vdW-DF2": ["stays", "stays", "thins or decomposes"], "optB88-vdW": ["stays", "stays", "thins or decomposes"], "HSE06-D3(BJ)": ["stays", "stays", "thins or decomposes"], "ωB97M-V": ["stays", "stays", "stays"]}}, "log10_of_the_precursor's_uptake_on_Ru(0001)_over_that_on_HfO₂": {"without the inhibitor": {"r²SCAN+rVV10": [1.8, 2.7, 3.3], "rev-vdW-DF2": [3.8, 4.3, 4.7], "optB88-vdW": ["0.0 to 1.5", 2.5, 3.1], "spread": [3.8, 1.8, 1.6]}}, "at_250_C": {"the inhibitor": "By r²SCAN+rVV10, on Ru(0001) the inhibitor thins or decomposes, and on HfO₂ it stays. On Ru(0001) heat breaks up a better-held molecule of the layer in very roughly 10^-11 s (C₅H₁₄NSi* → CH₂* + C₄H₁₂NSi*, -0.7 eV), though its fragments may rejoin. What that leaves can differ from the calculated gap. On Ru(0001) H₂O removes a better-held molecule of the layer in about 10^1 s (C₅H₁₄NSi* + H₂O → SiMe₃(NMe₂) + OH*, +0.9 eV), which may only thin it, as it's crowded. What that leaves can differ from the calculated gap. On HfO₂ heat removes a better-held molecule of the layer in about 10^3 s (C₃H₉OSi* + H* → C₃H₁₀OSi, +2.3 eV). What that leaves can differ from the calculated gap. On HfO₂ H₂O removes a better-held molecule of the layer in about 10^-1 s (C₃H₉OSi* + H₂O → C₃H₁₀OSi + OH*, +0.5 eV). What that leaves can differ from the calculated gap. On HfO₂ one more molecule would still lower the free energy, by about 0.8 eV, so a real layer is probably denser, and may block better. The film's own surface is like HfO₂, so in this model further doses of the inhibitor would fare on the film as they do there.", "without the inhibitor": "By r²SCAN+rVV10, on Ru(0001) the precursor binds by 2.0 eV and stays, and is assumed to be taken up at every collision, which is an upper limit, as any barrier on its way in is left out. On HfO₂ the precursor is taken up by reacting (O–H* + HfCp₂Me₂ → O–Hf(C₅H₅)₂Me* + CH₄), at about 10^1 s⁻¹. Its calculated uptake is at least tenfold faster on Ru(0001) by all 3 methods. It's over 1 s⁻¹ on both by r²SCAN+rVV10 and optB88-vdW."}}, "run_times": {"about": "Measured hours of all the calculations that this pair draws on, most of which other records share. A card is a GPU.", "programs": ["dft", "dft", "PET-MAD-S 1.6.0", "simple-dftd3 1.7"], "r²SCAN+rVV10": {"core_hours": 2462.51, "card_hours": 0.21}, "rev-vdW-DF2": {"core_hours": 258.62}, "optB88-vdW": {"core_hours": 262.31}, "HSE06-D3(BJ)": {"core_hours": 9.72, "card_hours": 0.44}, "ωB97M-V": {"core_hours": 28.03, "card_hours": 0.99}, "searches, and other runs": {"core_hours": 825.97, "card_hours": 0.37}}}